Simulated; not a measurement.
{"formula": "Ba3CaPd2", "space_group": "C2/m", "property": "one free layer's structure and bands, and the energy to peel it off the crystal", "method": {"name": "r²SCAN+rVV10", "program": "dft", "known_error": "Layers with moments or a Hubbard U are all but untested against measurement, and in our tests of r²SCAN+rVV10 on others its exfoliation energies lay within the wide scatter of measurements for three crystals and 35% under the one measurement for a fourth, and of gapless layers only graphene has been compared, whose work function it put 0.3 eV too low."}, "notes": ["The layer's values leave out spin–orbit coupling.", "r²SCAN can give a metal moments that the real one lacks, so the layer's may be false, and so may the bands that it has with them.", "The layer was relaxed with about 14 Å of vacuum between its images, keeping its symmetry, and wasn't tested for distortions or unstable vibrations. Its cell is converged to about 0.3% by its stress, with any steps made between relaxations in fixed cells.", "The space group and the ground state are the bulk crystal's, as are the sizes of the errors in the later notes, though their warnings about the method hold for the layer too."], "caution": "Some of these results are doubtful; see the notes after them.", "values": {"exfoliation_energy_meV_per_Å2": 34.4, "exfoliation_energy_meV_per_atom": 200, "layer_band_gap_eV": 0.0, "layer_states_at_fermi_level_per_eV_per_atom": 0.87, "layer_work_function_eV": 2.29, "layer_magnetic_order": "ferromagnetic", "layer_net_moment_μB_per_formula_unit": 0.19, "layer_thickness_between_outermost_nuclei_Å": 3.89, "layer_strain_when_freed_percent": {"least": 0.1, "greatest": 0.2}, "layer_spacing_in_the_crystal_Å": 7.08, "shortest_contact_between_layers_Å": 4.52}, "structure": {"free_layer": {"layer_group_in_its_standard_setting": "p2_1/m11", "cell": {"a": 4.513, "b": 15.485, "gamma": 90.0}, "columns": ["element", "x", "y", "height_Å"], "atoms": [["Ba", 0.75, 0.2079, -1.946], ["Ba", 0.25, 0.4733, -1.762], ["Ba", 0.25, 0.9434, -1.606], ["Ba", 0.75, 0.0566, 1.606], ["Ba", 0.75, 0.5267, 1.762], ["Ba", 0.25, 0.7921, 1.946], ["Ca", 0.75, 0.7081, -1.085], ["Ca", 0.25, 0.2919, 1.085], ["Pd", 0.25, 0.1262, -0.221], ["Pd", 0.75, 0.3742, -0.211], ["Pd", 0.25, 0.6258, 0.211], ["Pd", 0.75, 0.8738, 0.221]], "relaxed_in": "r²SCAN+rVV10"}, "bulk_crystal": {"cell": {"a": 19.103, "b": 4.511, "c": 14.41, "beta": 127.34}, "sites": [["Ba", "4i", 0.0612, 0, 0.1968], ["Ba", "4i", 0.1794, 0, 0.5572], ["Ba", "4i", 0.3111, 0, 0.9453], ["Ca", "4i", 0.4429, 0, 0.3017], ["Pd", "4i", 0.1217, 0, 0.8606], ["Pd", "4i", 0.3746, 0, 0.622]], "relaxed_in": "r²SCAN+rVV10", "starting_structure": "a calculated one from the Alexandria database"}}, "ground_state": {"method": "r²SCAN+rVV10", "program": "dft", "energy_above_hull_meV_per_atom": 46, "magnetic_order": "none"}, "notes_on_the_results": {"notes": ["Those differ slightly, which adds to the error of any difference between the runs, and can by itself fail a check.", "Unlike the crystal, the free layer has moments, from a start with parallel spins, which alone was tried.", "The shortest contact between the crystal's layers is Ba–Ca, which may be partly a chemical bond, unlike those in the van der Waals crystals of our tests."]}, "run_times": {"this_property": ["r²SCAN+rVV10 single point, 9 runs (12 atoms, 480 k-points): 36 s to 1.7 min each on 16 vCPUs, summing to 9.4 min.", "r²SCAN+rVV10 single point, 4 runs (12 atoms, 48 k-points, cell with vacuum): from 32 s to 7.2 min (spin-polarised) on 16 vCPUs, summing to 15 min.", "r²SCAN+rVV10 relaxation in a fixed cell, 4 runs (12 atoms, 48 k-points, spin-polarised, cell with vacuum): from 3.8 min (3 steps) to 11 min (7 steps) on 16 vCPUs (AMD EPYC), summing to 24 min.", "r²SCAN+rVV10 single point with band energies (12 atoms, 48 k-points, bands at 91 k-points, spin-polarised, cell with vacuum): 4.1 min on 16 vCPUs (AMD EPYC).", "Together these used 14 vCPU-hours."]}}